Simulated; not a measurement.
{"material": "amorphous Si₇₉Al₂₁ oxynitride with 60% N", "nominal_atomic_percent": {"Al": 8.54, "N": 35.59, "O": 23.72, "Si": 32.14}, "how_its_cells_were_made": "The learned potential PET-MAD-S 1.6 cooled 6 melts of about 98 atoms (starting temperature 3800 to 4400 K) at 83 to 96 K/ps, with its pressure corrected to DFT's, to 45% of their starting temperature, and then to 300 K in a few ps. VASP, in r²SCAN+rVV10 without spin, then relaxed each glass's atoms and volume at 0 K. Springs kept the hot anions from pairing. So fast a quench leaves more disorder than a real glass has, and the composition may really crystallise or unmix.", "cell": "Number 5 of 6. One cell's values scatter about the glass's.", "atoms_in_the_cell": {"Al": 8, "N": 36, "O": 24, "Si": 33}, "structure": {"method": "A learned potential's quench, last relaxed in r²SCAN+rVV10 by our DFT code.", "cubic_cell_side_angstrom": 10.407, "positions_angstrom": {"Al": [[8.42, 2.45, 2.26], [2.14, 8.74, 4.66], [4.63, 4.77, 6.19], [10.08, 9.63, 1.62], [1.36, 8.46, 9.92], [4.74, 5.9, 0.04], [5.59, 8.29, 3.49], [1.19, 1.84, 2.85]], "N": [[4.32, 6.53, 6.69], [8.85, 0.71, 1.34], [6.97, 6.91, 7.08], [3.1, 0.25, 9.03], [5.36, 8.81, 5.22], [2.81, 8.83, 6.4], [2.64, 7.15, 3.55], [4.6, 1.61, 4.05], [0.19, 4.67, 0.57], [0.99, 4.77, 3.66], [4.76, 7.86, 1.85], [5.86, 10.04, 10.31], [4.58, 2.45, 10.09], [1.33, 1.9, 4.64], [5.82, 7.2, 9.78], [5.94, 4.68, 0.59], [8.53, 6.0, 1.67], [6.57, 1.04, 5.77], [3.84, 0.56, 1.42], [1.51, 0.69, 7.19], [0.52, 9.67, 4.93], [5.72, 4.26, 4.79], [1.1, 5.01, 8.65], [1.69, 6.3, 6.04], [8.26, 5.89, 9.61], [0.34, 3.91, 6.27], [7.95, 2.7, 4.01], [2.99, 6.06, 0.69], [6.34, 1.77, 1.56], [2.31, 7.38, 8.68], [2.19, 8.63, 1.14], [3.13, 4.22, 4.93], [9.43, 1.47, 6.23], [9.51, 8.41, 2.82], [5.0, 3.27, 7.35], [0.53, 2.0, 9.71]], "O": [[5.3, 8.95, 7.78], [6.07, 0.92, 8.29], [7.7, 8.76, 8.78], [10.14, 2.79, 2.46], [8.15, 0.95, 9.49], [9.36, 3.47, 8.47], [8.46, 0.01, 4.23], [8.17, 3.47, 0.83], [0.07, 9.85, 10.17], [3.02, 9.78, 3.56], [7.0, 7.32, 3.5], [4.53, 3.51, 2.39], [7.83, 3.52, 6.47], [9.56, 6.22, 7.1], [8.18, 5.48, 4.94], [4.25, 0.69, 6.46], [1.08, 0.29, 2.08], [2.57, 2.84, 8.4], [8.8, 8.05, 5.43], [2.02, 3.05, 1.89], [5.84, 10.11, 3.25], [0.07, 7.4, 0.04], [7.38, 8.5, 1.26], [3.81, 4.97, 9.07]], "Si": [[0.76, 4.07, 2.08], [8.14, 7.48, 2.39], [0.57, 0.79, 5.73], [0.21, 3.76, 9.48], [9.44, 9.1, 4.39], [1.8, 1.45, 8.67], [5.38, 3.18, 1.04], [7.58, 4.96, 0.59], [9.67, 0.9, 10.14], [8.35, 6.64, 6.07], [2.18, 5.78, 4.4], [3.08, 7.33, 1.85], [5.32, 0.14, 4.96], [6.41, 9.75, 8.62], [2.6, 9.98, 2.03], [3.02, 10.24, 7.25], [4.5, 3.34, 4.02], [5.5, 7.78, 6.59], [0.57, 5.44, 7.03], [2.34, 5.87, 9.5], [8.1, 1.35, 5.08], [4.06, 3.36, 8.74], [9.36, 3.07, 6.88], [5.58, 1.72, 6.97], [1.38, 3.54, 4.95], [2.8, 7.27, 7.02], [5.07, 0.98, 2.55], [9.62, 6.12, 0.31], [5.87, 8.32, 0.64], [7.4, 4.04, 4.94], [7.27, 7.08, 8.8], [7.28, 0.7, 0.52], [4.3, 0.73, 10.2]]}}, "density": {"method": "The volume that VASP's r²SCAN+rVV10 gave after the learned potential's quench.", "known_error": "It was 4% from the measured density (root mean square) in 45 oxide glasses and dense films.", "g_per_cm3": 2.99}, "thermal_conductivity": {"method": "Calculated by the harmonic theory of Allen and Feldman, in r²SCAN+rVV10 without spin, by our plane-wave PAW DFT code. That relaxed the cell's atoms again at its volume, to 0.003 eV/Å, and found its force constants by perturbation theory, at 500 eV and Γ. They were interpolated to 4×4×4 wavevectors, with the long-ranged forces of the Born charges. A mode's diffusivity sums its couplings to the others by the heat flux, and we gave that sum's delta function a Gaussian's standard deviation of 1.7 meV, which is four spacings of the lower half of the modes. The modes have Bose–Einstein statistics, and the structure is frozen at every temperature. Anharmonicity, the long free paths of sound waves, any electrons' heat and a film's interfaces are left out.", "known_error": "It usually reads low, and it failed its check on films. For about 55 bulk oxide glasses at room temperature, it gave a median 0.8 of the measured value, and 0.65 to 1.1 for eight in ten. About a quarter of those were measured as diffusivities, which we multiplied by our own heat capacities. For 19 oxide and nitride films the median was 0.8 too, but that range was 0.5 to 1.6, and it predicted the changes between one laboratory's films no better than assuming none. In–Zn and In–Ga–Zn oxides read 0.45 to 0.75, and no oxide of Hf or Zr could be checked. Other temperatures are nearly unchecked, and the cold values can be much lower still, as Si₃N₄'s was at 100 K.", "cautions": ["Some of these results are doubtful; see the notes after them."], "at_300_k_w_per_m_k": 1.33, "along_x_y_and_z_at_300_k_w_per_m_k": [1.25, 1.41, 1.34], "by_temperature_w_per_m_k": {"100 K": 0.498, "150 K": 0.798, "200 K": 1.03, "250 K": 1.2, "300 K": 1.33, "400 K": 1.51, "500 K": 1.62, "600 K": 1.69}, "notes_on_the_results": {"cautions": ["In this cell, halving or doubling the Gaussian changes the value at 100 K by 15%."]}}, "dielectric_response": {"method": "Perturbation theory in r²SCAN+rVV10 by our DFT code, on a shifted 2×2×2 mesh, with the ions' part from the harmonic modes at Γ. One soft mode can dominate that part in a cell.", "known_error": "These weren't themselves checked against measurements. In 356 oxide cells both constants were a median 2% above those of a method in VASP, whose static constant erred by about 25% against measured oxides. That one was 1.6 to 1.8 times too high for five of nine films with much La or Zr, and only 0.4 to 0.6 of the four highest measured constants, those of Nb₂O₅, SrTa₂O₆, LaLuO₃ and a bismuth borate.", "electronic_dielectric_constant": 3.5, "static_dielectric_constant": 7.78, "mean_born_charges_e": {"Al": 2.83, "N": -2.31, "O": -1.95, "Si": 3.25}}, "run_times": ["r²SCAN+rVV10 relaxation, perturbation theory with a field and Allen–Feldman sums in our DFT code (101 atoms): 365 s on 16 vCPUs (AMD EPYC)."]}